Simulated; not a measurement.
{"film": "amorphous Ga–Zn oxide (Ga:Zn = 5:1)", "defect": "an oxygen vacancy", "method": "Plane-wave PAW DFT in VASP 6.6.1, with the potentials In_d, Ga_d_GW, Zn, O and H, at 450 eV, in a periodic amorphous cell of about 72 metal atoms, made self-consistent at the one k-point (¼, ¼, ¼). Each run begins with a rough one in PBEsol, which in a charged cell gives a BRMIX warning, as it starts from neutral atoms. Every run is a single point at a structure that r²SCAN relaxed in our DFT code, in a cell that a learned potential had quenched. A defect's structure is a minimum from a search about one site. It needn't be the lowest there, nor its charge the stable one. The cell has one defect for about 100 O, and a uniform background cancels any charge. Its O are matched to the perfect film's by the least movement, which also names any vacant site, and a distance from the defect is from the nearest of that site and its H. r²SCAN and LAK are meta-GGAs, and HSE06 is a screened hybrid. A quadrupole coupling, as NMR sees it, is C_Q = eQV_zz/h, where V_zz is the largest principal value in size of the electric field gradient at the nucleus, with the atoms at rest and no spin. η is that tensor's asymmetry, from 0 to 1, and near 1 the sign of C_Q means little. Q is 2.85783 for ²H, −25.58 for ¹⁷O, 772 for ¹¹⁵In, 107 for ⁷¹Ga and 122 for ⁶⁷Zn, in mb (Pyykkö, Mol. Phys. 116, 1328, 2018), the last good to 8%. The cores are frozen, so their polarisation is left out. The atoms described are any H, any hydroxyl's O, the nearest metal to any H on metal and, where electrons are trapped, the nearby metal or pair of metals whose spheres gain most s electrons in r²SCAN. Beside an H, those must also match the metals that hold the electrons in our DFT code. If that leaves no O or no metal, the most changed one is added, which is that within 4 Å whose 1s level the defect moves most, up or down. In, Ga and Zn count as bonded to O within 2.65, 2.35 and 2.5 Å, and to H within 2.45, 2.2 and 2.25, and H to O within 1.3.", "film's_making": "The film is modelled by 8 cubic, periodic and stoichiometric cells of 174 atoms, with no surface and no hydrogen of their own. A learned potential cooled each from a melt, at 10 K/ps from 1,900 to 700 K, at no pressure. r²SCAN relaxed the cells to zero pressure, though a cube keeps a shear stress of about 1 GPa, and aged them: it put a vacancy (neutral, and +2) or a proton at each O, or a hydride beside each metal atom, relaxed, undid that and relaxed again, and kept any form that was over 0.04 eV lower with no O–O or metal–metal bond. A wider search can still find lower ones. A sputtered or ALD film isn't made so, and its structure may differ.", "known_errors": "Against PySCF's r²SCAN with all electrons in 11 small molecules, the gradients at In, Ga and Zn were on average 10 to 12% too small with the usual potentials, and 2 to 4% with semicore ones, which free the next s and p shells. With either they were about 4% too small at O, and 3% too large at H. In four cells of amorphous InGaZnO₄, semicore potentials raised In's by 10%, Ga's by 9% and Zn's by 4%. No value here is corrected for that. In five defects' cells with the usual potentials, a cutoff of 600 eV or four k-points moved an element's in r²SCAN by under 1% on average. No larger cell was tried, and no second code has repeated a film.", "lab_check": "Against seven measured couplings of Zn, Ga and O in crystalline oxides and hydroxides, r²SCAN's median miss was 20%, which misses our bar of 15%, LAK's 20% and HSE06's 18%. r²SCAN's were 20 to 26% too small at three Ga, 43% at the one Zn, and up to 17% too large at three O. With semicore potentials, which we tried afterwards, its median miss was 18%. We found none at In or H, or in a film.", "series": "Quadrupole couplings: oxygen vacancies in amorphous Ga–Zn oxide (Ga:Zn = 5:1)", "cell": {"name": "cell 5, site 145, from a later search", "atoms_with_no_defect": "Ga60 Zn12 O102", "side_Å": 12.83, "film's_density_g/cm³": 5.2}, "charge": "+2", "metals_about_the_vacant_site_in_the_perfect_film": "Ga3Zn", "atoms_within_4_Å_of_the_defect_or_described_below,_by_their_numbers_in_this_cell,_xyz_in_Å": "the vacant site: 0.00 0.00 0.00; O 100: -0.15 0.35 -1.27; Ga 44: -0.59 -1.45 -1.15; Ga 9: -1.37 1.44 1.11; Zn 64: 1.77 0.73 -1.67; O 125: 0.20 -2.53 0.19; O 101: -2.57 0.21 0.45; O 105: -0.17 1.12 2.39; Ga 33: -1.11 1.89 -1.81; O 161: -0.97 2.79 -0.15; Ga 37: 1.44 -1.94 1.71; O 143: 2.94 -0.51 -0.76; O 129: 2.34 -0.30 2.00; O 144: 2.56 2.02 -0.31; O 167: -0.16 -1.80 2.73; O 113: -2.32 -1.56 -1.78; O 78: 0.24 -2.01 -2.78; Ga 7: 3.33 0.64 0.71; Zn 66: -3.49 -0.03 -1.32; Zn 65: -0.36 -0.16 3.79; O 98: -2.87 1.62 -2.25", "about_this_form": ["The film doesn't go back once this defect is undone, so its changes include a lasting rearrangement."], "nuclei": [{"nucleus": "¹⁷O of atom 125", "is": "the most changed O within 4 Å", "neighbours_(and_how_many_O_each_metal_has)": "Ga at 1.89 Å (4 O), Ga at 1.91 Å (5 O), Ga at 2.05 Å (5 O)", "from_the_defect_Å": 2.55, "in_the_perfect_film": "Ga at 1.84 Å (4 O), Ga at 1.98 Å (5 O), Ga at 2.00 Å (5 O)", "moved_from_there_Å": 0.08, "in_the_perfect_film_in_r²SCAN": {"C_Q_MHz": 5.53, "η": 0.76}, "C_Q_MHz": {"r²SCAN": 6.98, "LAK": 6.69, "HSE06": 7.12}, "η": {"r²SCAN": 0.74, "LAK": 0.74, "HSE06": 0.75}}, {"nucleus": "⁶⁷Zn of atom 64", "is": "the most changed metal within 4 Å", "neighbours": "O at 1.91, 1.93, 2.00 and 2.03 Å; nearest metal Ga at 2.84 Å", "from_the_defect_Å": 2.54, "in_the_perfect_film": "O at 1.94, 2.01, 2.08, 2.11 and 2.43 Å; nearest metal Ga at 2.83 Å", "moved_from_there_Å": 0.18, "in_the_perfect_film_in_r²SCAN": {"C_Q_MHz": 20.9, "η": 0.79}, "C_Q_MHz": {"r²SCAN": 18.0, "LAK": 18.4, "HSE06": 18.4}, "η": {"r²SCAN": 0.96, "LAK": 0.94, "HSE06": 0.98}}], "other_atoms_within_4_Å": {"columns": "the atom (and its neighbours), its distance from the defect in Å, C_Q in MHz in the perfect film in r²SCAN, the same here in r²SCAN, LAK and HSE06, and η here in r²SCAN", "rows": ["O 100 (Ga2Zn, was Ga3Zn) 1.33 -2.86 4.89 4.57 5.06 0.87", "Ga 44 (4 O, was 5 O) 1.95 -20.2 13.1 13.3 13.9 0.49", "Ga 9 (4 O, was 5 O) 2.28 -8.0 -24.2 -24.3 -25.3 0.62", "O 101 (Ga2Zn) 2.62 5.00 4.61 4.30 4.79 0.54", "O 105 (GaZn2, was Ga2Zn2) 2.65 -3.33 5.44 5.11 5.55 0.69", "Ga 33 (4 O) 2.84 -12.2 14.9 14.8 15.5 0.04", "O 161 (Ga3) 2.96 6.19 5.90 5.49 6.12 0.28", "Ga 37 (5 O) 2.96 22.4 -14.1 -14.3 -14.6 0.85", "O 143 (Ga2Zn) 3.08 5.23 4.83 4.44 5.03 0.59", "O 129 (Ga3) 3.09 6.07 6.58 6.17 6.79 0.37", "O 144 (Ga2Zn) 3.28 5.53 5.08 4.79 5.25 0.73", "O 167 (Ga2Zn) 3.28 -5.31 5.30 4.93 5.49 0.82", "O 113 (Ga2Zn) 3.32 5.48 5.37 5.06 5.55 0.56", "O 78 (Ga3) 3.44 6.30 6.39 6.04 6.56 0.51", "Ga 7 (5 O, was 4 O) 3.47 -11.2 -8.6 -8.7 -8.9 0.30", "Zn 66 (4 O) 3.73 -8.5 11.0 11.1 11.1 0.95", "Zn 65 (4 O) 3.81 -24.7 -20.9 -21.0 -22.1 0.35", "O 98 (Ga2Zn) 3.99 6.30 6.21 5.78 6.39 0.60"]}, "run_times": ["r²SCAN ground state, with core levels and field gradients, in VASP, 2 runs (173 to 174 atoms): 496 to 667 s each on 16 vCPUs (AMD EPYC, Intel Xeon).", "LAK ground state, with core levels and field gradients, in VASP (173 atoms): 778 s on 16 vCPUs (AMD EPYC).", "HSE06 ground state, with core levels and field gradients, in VASP (173 atoms): 3,294 s on 16 vCPUs (AMD EPYC)."]}